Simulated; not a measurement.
{"formula": "Rb3K4AgF8", "space_group": "C2/m", "property": "spin–orbit splittings at the band edges", "method": {"name": "r²SCAN with spin–orbit coupling", "program": "dft", "known_error": "In our tests on 11 semiconductors with no atom heavier than tellurium, r²SCAN's split-off energies were typically 5% under the measured ones (in Carrier and Wei, arXiv:cond-mat/0403409), while its gaps are usually too narrow, and its spin splittings have had only one test against measurement (Sakano et al., arXiv:1205.3005)."}, "notes": ["The bands, and so the gap, were made self-consistent with spin–orbit coupling, with no atom moved.", "The crystal has an inversion, which with time reversal keeps every level twofold, so no band's spins are split.", "Coordinates of k are in the reciprocal axes of the conventional cell.", "The remaining notes are on the crystal's structure and ground state.", "r²SCAN puts Cu's and Ag's filled d levels too high, so such a compound's gap is typically 1 to 2 eV too narrow, and can close."], "structure": {"cell": {"a": 13.185, "b": 7.591, "c": 7.594, "beta": 124.75}, "sites": [["Rb", "2a", 0, 0, 0], ["Rb", "4e", 0.25, 0.25, 0], ["K", "2c", 0, 0, 0.5], ["K", "2d", 0, 0.5, 0.5], ["K", "4f", 0.25, 0.25, 0.5], ["Ag", "2b", 0, 0.5, 0], ["F", "4i", 0.2444, 0, 0.7339], ["F", "4i", 0.2554, 0, 0.2663], ["F", "8j", 0.005, 0.2673, 0.2479]], "relaxed_in": "r²SCAN", "starting_structure": "a calculated one from the Alexandria database"}, "values": {"r²SCAN_gap_without_the_coupling_eV": 3.78, "r²SCAN_gap_with_the_coupling_eV": 3.73, "valence_top_at": "near k = (0.33, 0.5, 0)", "conduction_bottom_at": "Γ", "valence_spin_splitting_meV": 0, "valence_spin_splitting_coefficient_α_eV_Å": 0, "conduction_spin_splitting_meV": 0, "conduction_spin_splitting_coefficient_α_eV_Å": 0}, "ground_state": {"method": "r²SCAN", "program": "dft", "energy_above_hull_meV_per_atom": 32, "magnetic_order": "none"}, "notes_on_the_results": {"notes": ["Without the coupling, neither edge is a threefold level that lies clear of the other bands, so no split-off energy is given."]}, "run_times": {"this_property": ["r²SCAN+SOC single point with band energies (16 atoms, 3×3×3 k-mesh, with a search for the band edges over many further k-points): 10 s on 16 vCPUs (AMD EPYC)."]}}